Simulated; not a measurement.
{"formula": "ZrNbC2", "space_group": "P4/mmm", "property": "orbital make-up of the electronic states", "method": {"name": "r²SCAN, with Löwdin's projections of the states", "program": "our DFT code", "known_error": "In our tests on 61 crystals, our DFT code and VASP agreed within 0.05 eV on a centre and 1 point on a share nine times in ten, but another choice of orbitals often changes a share by 10 to 60% of itself, and typically moves a centre by 0.1 eV, or by 0.3 for an early metal's d and 0.7 for a metal's p."}, "notes": ["Our DFT code projects the states on free atoms' orbitals, made orthogonal by Löwdin's method, and our own script averages over energy, so counts and shares are approximate.", "A shell's centre is the mean energy of the middle 80% of its filled states, over all its element's atoms, and its marks are the means around their 10% and 90% points. Its count includes its share of the bonds, so a formally empty shell has one too.", "Energies are from the Fermi level, and states are counted down to −17 eV. A shell may have gaps between its marks, so its centre is a mean and needn't be a level. Weight in a distant band can pull a mark far out, and the centre too.", "Densities of states are of both spins, and are converged to about 5%, except beside narrow peaks and in dips. Those at the Fermi level are averaged over about 0.1 eV, so beside a steep edge they take in its tail.", "The rest of the states lies in shells that aren't named, such as most elements' outer s, or in no orbital, as between the atoms. Most metals' empty p shells aren't projected on, so their neighbours' counts and shares take in part of that weight."], "structure": {"cell": {"a": 3.25, "c": 4.576}, "sites": [["Zr", "1a", 0, 0, 0], ["Nb", "1d", 0.5, 0.5, 0.5], ["C", "1b", 0, 0, 0.5], ["C", "1c", 0.5, 0.5, 0]], "relaxed_in": "r²SCAN", "starting_structure": "a calculated one from the Open Quantum Materials Database"}, "values": {"filled_shells": {"Zr 4d": {"electrons_per_atom": 2.8, "centre_eV": null, "lower_mark_eV": null, "upper_mark_eV": -1.7}, "Nb 4d": {"electrons_per_atom": 3.8, "centre_eV": null, "lower_mark_eV": null, "upper_mark_eV": -1.4}, "C 2p": {"electrons_per_atom": 3.3, "centre_eV": -3.74, "lower_mark_eV": -5.5, "upper_mark_eV": -1.7}}, "states_at_the_fermi_level_per_eV_per_atom": 0.3, "mean_states_per_eV_per_atom_in_ranges_from_the_fermi_level": {"−1.5 to 0 eV": 0.2, "−0.3 to 0 eV": 0.29, "0 to 0.3 eV": 0.31, "0 to 1.5 eV": 0.38}, "shares_at_the_fermi_level_percent": {"Nb 4d": 43, "C 2p": 29, "Zr 4d": 24, "the rest": 4}, "states_at_the_fermi_level_per_eV_per_atom_of_its_element": {"Zr 4d": 0.28, "Nb 4d": 0.51, "C 2p": 0.17}}, "ground_state": {"method": "r²SCAN", "program": "our DFT code", "energy_above_hull_meV_per_atom": 33, "magnetic_order": "none"}, "notes_on_the_results": {"notes": ["Part of Zr 4d lies far down, among the s bands, which pull its lower mark down to −10.6 eV, and can pull its centre too, which comes out at −4.33 eV, so neither is given as a value.", "Part of Nb 4d lies far down, among the s bands, which pull its lower mark down to −9.4 eV, and can pull its centre too, which comes out at −4.14 eV, so neither is given as a value.", "Within 1.5 eV of the Fermi level the density of states, per eV and atom and averaged over about 0.1 eV, is highest (0.53) at the upper end of that range. Within 1.5 eV of the Fermi level it is lowest (0.12) at −1.30 eV.", "The remaining notes are on the crystal's structure and ground state.", "The crystal lies 33 meV per atom above another structure of this formula, one from the Materials Project in space group R-3m."]}, "run_times": {"this_property": ["Our DFT code, r²SCAN single point with density of states (4 atoms, 968 k-points, 5,600-point k-mesh for the density of states): 13 s on 4 vCPUs (AMD EPYC)."]}}